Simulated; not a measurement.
{"formula": "Pb6WO6(BO3)2", "space_group": "Cmcm", "property": "relaxed structure and formation energy", "method": {"name": "r²SCAN+rVV10", "program": "dft", "known_error": "On layered crystals in our tests, it missed measured formation enthalpies by 0.08 eV per atom and volumes by 1.9% on average. Its competing phases and elements may have used any of our builds. Put on one zero, their energies agreed within 0.13 meV per atom in nine of ten, but about one magnetic run in fifty ended in another state."}, "notes": ["A learned potential took the relaxation's first steps, and DFT finished it. No distortion of lower symmetry was looked for, except any that an order of spins or orbitals brings, so the crystal may be unstable against one.", "The values with spin–orbit coupling rest on a further run, with no atom moved. All the others leave it out. In our tests on four compounds of Pb, formation energies lay 0.12 eV per atom below measured enthalpies on average without the coupling, and 0.03 below with it.", "The hull is built from a list of measured and predicted phases of these elements, in the same method. Most of those were relaxed by a learned potential and then loosely by DFT, which in a few left the potential's cell as it was.", "In our tests the cohesive energies of 22 transition metals missed by 0.4 eV per atom on average, and a compound carries its elements' errors in proportion.", "Without spin–orbit coupling, which lowers free atoms of Tl, Pb, Bi and Po, the cohesive energy is too high.", "A label such as Pb1 counts that element's sites, in the structure's order.", "Our list of phases has no other structure of this formula, so none was compared.", "The gap in r²SCAN+rVV10 is typically 20 to 30% too narrow, by our tests.", "With spin–orbit coupling a gap in r²SCAN+rVV10 is usually too narrow, so it needn't be nearer the real one than the gap without."], "caution": "Some of these results are doubtful; see the notes after them.", "values": {"formation_energy_eV_per_atom": -1.868, "energy_above_hull_meV_per_atom": 2, "cohesive_energy_eV_per_atom": 5.38, "band_gap_eV": 2.6, "gap_is_direct": false, "least_direct_gap_eV": 2.64, "density_g_per_cm3": 8.05, "volume_Å3_per_atom": 16.11, "magnetic_order": "none", "formation_energy_with_spin_orbit_eV_per_atom": -1.784, "band_gap_with_spin_orbit_eV": 2.49, "least_direct_gap_with_spin_orbit_eV": 2.49, "dimensions_of_bonding": 3, "is_polar": false, "nearest_neighbours_Å": {"B–O": 1.37, "W–O": 1.78, "Pb–O": 2.18}, "neighbours": {"Pb1": "7 O at 2.35 to 2.91 Å [2 more O at 3.26 Å]", "Pb2": "5 O (3 at 2.18 to 2.36 and 2 at 2.84 to 2.87 Å) [PbO₃ trigonal pyramid; 1 more O at 3.41 Å]", "W": "4 O (2 at 1.78 and 2 at 1.79 Å) [WO₄ tetrahedron]", "B": "3 O (2 at 1.37 and 1 at 1.39 Å)", "O1": "1 B at 1.39 Å and 2 Pb at 2.32 Å", "O2": "1 W at 1.78 Å and 2 Pb at 2.84 Å", "O3": "1 W at 1.79 Å and 3 Pb (1 at 2.69 and 2 at 2.87 Å)", "O4": "4 Pb (2 at 2.18, 1 at 2.35 and 1 at 2.91 Å)", "O5": "1 B at 1.37 Å and 3 Pb (1 at 2.36, 1 at 2.45 and 1 at 2.87 Å)"}, "shortest_distances_of_other_pairs_Å": {"Pb–Pb": 3.51, "Pb–W": 3.82}, "lowest_mixture_of_other_formulas": [{"formula": "Pb3WO6", "space_group": "Pna2_1", "share_of_atoms": 0.476, "formation_energy_eV_per_atom": -1.79, "structure_is_by_analogy": true}, {"formula": "Pb2B2O5", "space_group": "P1", "share_of_atoms": 0.429, "formation_energy_eV_per_atom": -2.091, "structure_is_from": "the Materials Project"}, {"formula": "PbO", "space_group": "P4/nmm", "share_of_atoms": 0.095, "formation_energy_eV_per_atom": -1.271, "structure_is_from": "the Materials Project"}], "energy_above_that_mixture_meV_per_atom": 2}, "measured": ["Measured: density 7.948 g/cm³ (calculated from crystal cell).", "Measured: density 7.935 g/cm³ (calculated from X-ray cell, X-ray diffraction)."], "structure": {"cell": {"a": 18.39, "b": 6.278, "c": 11.723}, "sites": [["Pb", "8g", 0.2075, 0.2013, 0.25], ["Pb", "16h", 0.1042, 0.2618, 0.5915], ["W", "4c", 0, 0.2274, 0.25], ["B", "8e", 0.2467, 0, 0], ["O", "8e", 0.171, 0, 0], ["O", "8f", 0, 0.0656, 0.1254], ["O", "8g", 0.0777, 0.3992, 0.25], ["O", "8g", 0.1455, 0.8747, 0.25], ["O", "16h", 0.2164, 0.443, 0.5972]], "relaxed_in": "r²SCAN+rVV10", "before_relaxation": {"source": "a calculated one from the Materials Project", "space_group": "Cmcm", "cell": {"a": 18.871, "b": 6.491, "c": 12.037}, "sites": [["Pb", "8g", 0.2081, 0.1936, 0.25], ["Pb", "16h", 0.1081, 0.258, 0.5929], ["W", "4c", 0, 0.232, 0.25], ["B", "8e", 0.2467, 0, 0], ["O", "8e", 0.1721, 0, 0], ["O", "8f", 0, 0.0701, 0.127], ["O", "8g", 0.0781, 0.3993, 0.25], ["O", "8g", 0.1502, 0.8711, 0.25], ["O", "16h", 0.2175, 0.442, 0.5954]]}}, "notes_on_the_results": {"notes": ["Through its 7 O, Pb1 shares faces with 2 Pb, edges with 4 Pb, and corners with 2 Pb, 1 W and 4 B. Through its 5 O, Pb2 shares edges with 3 Pb, and corners with 3 Pb (Pb–O–Pb 85 to 121°), 2 W and 2 B. Through its 4 O, W shares corners with 10 Pb. Through its 3 O, B shares corners with 8 Pb.", "The formation energy is relative to fcc Pb, bcc W, α-rhombohedral B and O₂ molecules.", "The relaxed crystal is itself among the listed phases, one from the Materials Project, and the Materials Project or the COD lists a sample in its space group.", "No moments survive from a start with parallel spins.", "The band gap is indirect, from the zone-boundary point k = (1, 0, 0) to a point near k = (1, 0.28, 0). At their nearest, the two edges' k-points lie 0.28 Å⁻¹ apart. The least direct gap lies at the zone-boundary point k = (1, 0, 0). Here k is in the reciprocal axes of the conventional cell.", "Its band edges weren't searched for again with spin–orbit coupling, so its gap with that may be too wide."]}, "run_times": {"relaxation_and_ground_state": ["The learned potential PET-MAD, first guess at the structure, which DFT may not use (42 atoms): 12 s on 4 vCPUs (Intel Xeon).", "r²SCAN+rVV10 single point (42 atoms, 16 k-points, spin-polarised): 20 s on 16 vCPUs (AMD EPYC).", "r²SCAN+rVV10 single point (42 atoms, 12 k-points): 20 s on 4 vCPUs (AMD EPYC).", "r²SCAN+rVV10 relaxation, 2 runs (42 atoms): 22 s (72 k-points, 2 steps) and 25 s (16 k-points, 9 steps) on 16 vCPUs (AMD EPYC).", "r²SCAN+rVV10 single point with band energies, 2 runs (42 atoms, 16 k-points): 18 s (bands at 17 k-points) and 27 s (bands at 29 k-points) on 16 vCPUs (AMD EPYC).", "r²SCAN+rVV10+SOC single point with band energies (42 atoms, 12 k-points, bands at 8 k-points): 33 s on 16 vCPUs (AMD EPYC).", "Together these used 41 vCPU-minutes."]}}